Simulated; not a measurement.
{"formula": "CuAl2O4", "space_group": "Fd-3m", "property": "a calculation that gave no result", "of": {"calculation": "a search for hops corrected in HSE06", "settings": {"ion": "Cu", "by": "vacancy", "directions": 1}}, "method": {"name": "a search for hops corrected in HSE06, for the crystal as relaxed in r²SCAN", "program": "dft"}, "notes": ["The remaining notes are on the crystal's structure and ground state.", "A real form can lie above another if it is made at high pressure or temperature. DFT can also misrank two forms, as r²SCAN puts rutile above anatase, and hcp Co above bcc.", "r²SCAN can choose the wrong magnetic order, or give one to a crystal that really has none."], "caution": "The crystal's structure or ground state is in some doubt; see the notes after the results.", "structure": {"origin_choice": 2, "cell": {"a": 8.079}, "sites": [["Cu", "8a", 0.125, 0.125, 0.125], ["Al", "16d", 0.5, 0.5, 0.5], ["O", "32e", 0.2643, 0.2643, 0.2643]], "relaxed_in": "r²SCAN", "starting_structure": "a calculated one from the Materials Project"}, "ground_state": {"method": "r²SCAN", "program": "dft", "energy_above_hull_meV_per_atom": 73, "magnetic_order": "antiferromagnetic"}, "notes_on_the_results": {"notes": ["No barrier is given for Cu by vacancies, since in the vacancy's supercell, atoms over 4.5 Å from the vacancy ended with their orbitals filled otherwise than in the perfect crystal. The search ran in the learned potential PET-OMat, in a supercell of 112 atoms that repeats every 11.4 Å, with the crystal's lattice held. The vacancy is made by removing Cu²⁺, against a uniform background charge. The lattice is r²SCAN's, and HSE06's own could give another barrier. r²SCAN by the DFT code ran first, and put the saddle that seems to limit the path at 0.54 eV, with no correction for the cell's size. That isn't HSE06's value. As the potential relaxes it in this supercell, without DFT, the vacancy is lowest on a single site. It is 0.16 eV higher when split, with one Cu between two empty sites that lie 3.50 Å apart (that Cu has 6 O at 2.07 Å and 6 Al at 2.87 Å). In HSE06, the split vacancy is the lowest, and the plain vacancy is 0.11 eV higher. Energies are counted from the vacancy's lowest form, and the potential's values, in the same supercell, are in brackets. Those values, all of the potential's other figures below and the lengths of the hops come from structures that the potential relaxed and DFT didn't. The potential's figures are counted from its own lowest form, which it puts 0.16 eV below the one that is lowest in HSE06. The vacancy's hop calculated in HSE06 is one from the split vacancy to the plain vacancy, of 1.75 Å along ⟨111⟩, with its saddle at 0.51 eV (0.62). The potential's own energies, on structures that it relaxed and DFT didn't, give 0.62 eV in this supercell. Taken as they stand, DFT's give a path in all three directions at 0.51 eV. That figure fails a check, so it may be far off, and doesn't count as a value. For such a defect a potential can be much farther from DFT than for a simple ion in a salt. In the supercell the potential has 0.62 eV for the saddle that limits its own easiest path, and on the same structures, with no atom moved, a second potential, MACE-MPA-0, has 0.54 eV.", "The remaining notes are on the crystal's structure and ground state.", "Another structure of this formula, one from the Materials Project in space group Cm, lies 8 meV per atom below the crystal.", "A distortion to a lower symmetry strains the crystal by up to 2.4% and shifts atoms by up to 0.05 Å, which is averaged out in the structure that is given.", "Without a U, the gap in r²SCAN of a compound with moments on an open d shell can be several times too narrow."]}, "run_times": {"this_calculation": ["PBEsol+U single point, 2 runs (28 atoms, 15 k-points, spin-polarised): 10 s each on 4 vCPUs (AMD EPYC).", "PBEsol+U search for the lowest filling of the orbitals (28 atoms, 15 k-points, spin-polarised, light settings): 44 s on 4 vCPUs (AMD EPYC).", "HSE06 single point, 2 runs (28 atoms, 15 k-points, spin-polarised): 1.9 to 2.9 min each on 16 vCPUs (AMD EPYC).", "HSE06 single point, 8 runs (111 atoms, 4 k-points, spin-polarised, charged cell): 34 to 43 min each on 32 vCPUs (AMD EPYC), summing to 5.0 h.", "r²SCAN single point (28 atoms, 15 k-points, spin-polarised): 11 s on 4 vCPUs (AMD EPYC).", "r²SCAN single point, 16 runs (111 atoms, 4 k-points, spin-polarised, charged cell): 31 to 93 s each on 16 vCPUs (AMD EPYC), summing to 11 min.", "The learned potential PET-OMat, relaxations and nudged elastic bands for a vacancy's hops, then single points of the smaller cell in MACE-MPA-0 (111 atoms, at least 1 path, minima and saddles relaxed again with 223 atoms): 1.8 min on 16 vCPUs (AMD EPYC).", "The learned potential PET-OMat, finite-difference Hessian to precondition DFT's steps, 3 runs (111 atoms): 2.4 to 3.5 min each on 4 vCPUs (AMD EPYC), summing to 9.4 min.", "Together these used 166 vCPU-hours."]}}